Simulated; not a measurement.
{"material": "ScNi on Si(111)", "family": "metallic compounds on silicon and germanium", "design": {"semiconductor": "Si", "face": "(111)", "contact": "ScNi"}, "name": "ScNi on Si(111)", "semiconductor": "Si", "semiconductor_face": "(111)", "contact": "ScNi", "contact_structure": "relaxed from COD 1523178", "contact_space_group": "Pm-3m", "spin": "none, so any magnetic order is left out", "terminating_element": null, "segregated_element": null, "method": "Periodic cells of alternating semiconductor and contact, each with two interfaces and its own orientation of the contact, which takes the strain. The learned potential PET-MAD chose each cell's endings and arrangement. Our DFT code then relaxed all but the semiconductor's middle in r²SCAN (PAW, 480 eV). A barrier joins r²SCAN's Fermi level to the bulk's HSE06 band edges through the electrostatic potential in that middle, with spin–orbit coupling in the valence edge. It and the interface energy are means of the cell's two interfaces. The interface energy is against the bulk semiconductor and the strained contact, whose strain energy is the learned potential's, at the chemical potentials given, which are in the middle of any range that is left free, and against the pure element for any added atoms. That with no reservoir has each cell at the potentials that favour it least, of those that the two crystals allow. A relaxation has settled once its forces are under 0.12 eV/Å and the next step promises under 0.03 eV, or once they are under 0.35 eV/Å and two steps have gained under 0.03 eV.", "check_against_measurements": {"summary": "This method failed its comparison with measurements on such contacts. Against published barriers of 12 compound contacts on Si and Ge, half of them sputtered nitrides and most with one reading, it was 0.30 eV off (root mean square). The difference between two contacts was 0.36 eV off, which is worse than the 0.26 eV of predicting none, and had the right sign in only 7 of 18 pairs that differ by 0.2 eV or more. Three of the nitrides, including the worst miss, had an amorphous layer at the interface, which the calculation lacks, but it fails without them too. SiGe and interface energies are unchecked. So these values are this method's, and aren't known to be a real contact's.", "properties": {}}, "notes": ["every interface is clean and at 0 K; the search lets the outer 3 to 4 Å of each crystal mix, which for a reactive metal can take up most or all of the contact, as that may be only 11 Å thick", "the search is short and can miss the lowest arrangement, and the barriers have no image lowering or band bending", "the k-mesh is shifted to leave out the zone's centre, so states at a band's very edge aren't sampled; a negative barrier means that the Fermi level lies in the band, and its size is rough", "VASP supplied the band edges' small steps from the k-mesh to the true extrema, and the spin–orbit shift"], "caution": "Some of these results are doubtful; see the notes after them.", "electron_barrier_eV": 0.18, "hole_barrier_eV": 0.94, "hse06_band_gap_eV": 1.12, "interface_energy_J_per_m2": -0.6, "interface_energy_with_no_reservoir_J_per_m2": -0.47, "values_are": "means over the cells", "cells_without_a_result": 0, "barrier_standard_error_eV": 0.13, "barrier_standard_error_is": "from the difference between a cell's two interfaces", "chemical_potentials_against_the_elements_eV": {"Si": 0.0, "Sc": -0.49, "Ni": -0.49}, "cells": [{"contact_face": "(111)", "contact_strains_percent": [-0.2, -0.2], "area_angstrom2": 51.3, "formula": "Ni25Sc24Si62", "electron_barrier_eV": 0.25, "hole_barrier_eV": 0.87, "interface_energy_J_per_m2": -0.52, "rough_electron_barriers_at_the_semiconductors_upper_and_lower_faces_from_the_field_in_its_middle_eV": [0.51, 0.0], "depth_of_the_deepest_atom_whose_bonding_differs_from_the_bulks_angstrom": 4.0, "k_mesh": [4, 4, 1], "largest_force_eV_per_angstrom": 0.105, "relaxation_settled": true, "thickest_mixed_layer_angstrom": 2.6, "contact_atoms": 49, "contact_atoms_over_3.6_angstrom_from_the_semiconductors": 23, "structure_from_the_learned_potential": {"lattice_angstrom": [[7.693, 0.0, 0.0], [-3.846, 6.662, 0.0], [0.511, -3.719, 37.875]], "species": ["Sc", "Sc", "Sc", "Ni", "Ni", "Ni", "Sc", "Sc", "Sc", "Si", "Ni", "Ni", "Si", "Si", "Ni", "Si", "Si", "Si", "Si", "Sc", "Sc", "Si", "Si", "Si", "Si", "Si", "Si", "Si", "Si", "Si", "Si", "Si", "Si", "Si", "Si", "Si", "Si", "Si", "Si", "Si", "Si", "Si", "Si", "Si", "Si", "Si", "Si", "Si", "Si", "Si", "Si", "Si", "Si", "Si", "Si", "Si", "Si", "Si", "Si", "Si", "Si", "Si", "Si", "Si", "Si", "Si", "Si", "Si", "Si", "Sc", "Si", "Si", "Ni", "Si", "Ni", "Si", "Si", "Si", "Ni", "Si", "Ni", "Sc", "Sc", "Sc", "Ni", "Ni", "Ni", "Sc", "Sc", "Sc", "Ni", "Ni", "Ni", "Sc", "Sc", "Sc", "Ni", "Ni", "Ni", "Sc", "Sc", "Sc", "Ni", "Ni", "Ni", "Sc", "Sc", "Sc", "Ni", "Ni", "Ni"], "cartesian_positions_angstrom": [[-1.646, 6.619, -15.544], [5.847, 2.116, -15.138], [2.258, 4.202, -15.072], [4.872, 4.55, -14.8], [0.991, 6.497, -14.354], [0.768, 2.168, -14.316], [-0.58, 4.518, -13.409], [3.753, 6.45, -13.284], [3.036, 1.363, -13.052], [4.349, 3.741, -12.775], [5.618, 1.662, -12.542], [1.961, 3.738, -12.264], [0.169, 2.251, -12.093], [1.348, 6.067, -12.064], [-2.083, 5.385, -11.442], [5.786, 3.165, -10.862], [3.315, 0.182, -10.636], [0.684, 0.484, -10.595], [2.196, 2.344, -10.453], [3.439, 4.725, -10.233], [0.278, 4.388, -10.115], [5.759, 3.289, -8.423], [-0.002, 6.664, -8.295], [-0.01, 0.098, -8.289], [1.999, 3.283, -8.197], [5.744, 1.125, -7.478], [3.914, 4.496, -7.476], [-0.02, 4.419, -7.459], [1.943, 1.062, -7.415], [1.923, 1.11, -5.104], [0.0, 4.442, -5.104], [5.77, 1.11, -5.104], [3.846, 4.442, -5.104], [3.846, 2.221, -4.318], [1.923, 5.552, -4.318], [0.0, 2.221, -4.318], [-1.923, 5.552, -4.318], [3.846, 2.221, -1.963], [1.923, 5.552, -1.963], [0.0, 2.221, -1.963], [-1.923, 5.552, -1.963], [-1.923, 3.331, -1.178], [-3.846, 6.662, -1.178], [1.923, 3.331, -1.178], [0.0, 6.662, -1.178], [-1.923, 3.331, 1.178], [-3.846, 6.662, 1.178], [1.923, 3.331, 1.178], [0.0, 6.662, 1.178], [0.0, 4.442, 1.963], [1.923, 1.11, 1.963], [3.846, 4.442, 1.963], [5.77, 1.11, 1.963], [0.0, 4.442, 4.318], [1.923, 1.11, 4.318], [3.846, 4.442, 4.318], [5.77, 1.11, 4.318], [1.923, 5.552, 5.104], [3.846, 2.221, 5.104], [-1.923, 5.552, 5.104], [0.0, 2.221, 5.104], [3.939, 2.195, 7.407], [-2.064, 5.534, 7.45], [-0.047, 2.27, 7.513], [1.879, 5.488, 7.497], [-0.092, 6.616, 8.065], [2.034, 3.255, 8.277], [7.565, 0.019, 8.37], [5.692, 3.413, 8.505], [0.208, 2.265, 10.246], [3.938, 0.427, 10.3], [3.097, 2.773, 10.473], [2.482, 6.546, 10.531], [-2.981, 6.061, 10.555], [5.196, 3.769, 10.746], [5.608, 1.671, 11.54], [3.134, 4.822, 11.94], [2.265, 0.815, 11.992], [1.634, 3.039, 12.359], [-0.767, 3.459, 12.672], [-2.273, 5.3, 12.695], [0.614, 5.823, 12.651], [-0.158, 0.675, 13.298], [4.097, 2.713, 13.477], [2.483, 0.694, 14.261], [2.863, 4.99, 14.241], [-1.357, 2.559, 14.736], [1.235, 3.026, 15.107], [-2.212, 5.038, 15.223], [5.12, 0.408, 15.424], [0.113, 5.008, 16.517], [0.097, 0.602, 16.018], [3.945, 2.789, 16.127], [-1.189, 2.745, 17.202], [2.787, 5.002, 17.056], [2.558, 0.684, 17.075], [5.181, 0.523, 17.997], [1.41, 2.874, 17.98], [-2.444, 5.05, 18.052], [0.082, 5.015, 19.001], [0.11, 0.584, 18.941], [3.941, 2.816, 18.938], [-1.183, 2.818, 19.811], [2.674, 5.008, 19.86], [2.612, 0.557, 19.93], [5.213, 0.59, 20.64], [1.479, 2.763, 20.796], [-2.565, 5.079, 20.83], [0.101, 5.073, 21.624], [0.124, 0.593, 21.772], [3.92, 2.802, 21.816]]}, "structure_relaxed_in_r2scan": {"lattice_angstrom": [[7.693, 0.0, 0.0], [-3.846, 6.662, 0.0], [0.486, -3.699, 37.891]], "species": ["Sc", "Sc", "Sc", "Ni", "Ni", "Ni", "Sc", "Sc", "Sc", "Si", "Ni", "Ni", "Si", "Si", "Ni", "Si", "Si", "Si", "Si", "Sc", "Sc", "Si", "Si", "Si", "Si", "Si", "Si", "Si", "Si", "Si", "Si", "Si", "Si", "Si", "Si", "Si", "Si", "Si", "Si", "Si", "Si", "Si", "Si", "Si", "Si", "Si", "Si", "Si", "Si", "Si", "Si", "Si", "Si", "Si", "Si", "Si", "Si", "Si", "Si", "Si", "Si", "Si", "Si", "Si", "Si", "Si", "Si", "Si", "Si", "Sc", "Si", "Si", "Ni", "Si", "Ni", "Si", "Si", "Si", "Ni", "Si", "Ni", "Sc", "Sc", "Sc", "Ni", "Ni", "Ni", "Sc", "Sc", "Sc", "Ni", "Ni", "Ni", "Sc", "Sc", "Sc", "Ni", "Ni", "Ni", "Sc", "Sc", "Sc", "Ni", "Ni", "Ni", "Sc", "Sc", "Sc", "Ni", "Ni", "Ni"], "cartesian_positions_angstrom": [[-1.647, 6.566, -15.575], [5.908, 2.08, -15.156], [2.264, 4.202, -15.101], [4.912, 4.518, -14.772], [1.011, 6.473, -14.381], [0.78, 2.158, -14.363], [-0.562, 4.516, -13.4], [3.766, 6.433, -13.296], [3.05, 1.348, -13.161], [4.33, 3.715, -12.759], [5.624, 1.637, -12.528], [1.99, 3.715, -12.257], [0.197, 2.238, -12.141], [1.397, 6.051, -12.042], [-2.139, 5.371, -11.486], [5.796, 3.157, -10.894], [3.315, 0.123, -10.728], [0.729, 0.519, -10.597], [2.391, 2.31, -10.49], [3.422, 4.738, -10.218], [0.289, 4.342, -10.129], [5.753, 3.305, -8.44], [-0.025, 6.661, -8.334], [-0.025, 0.118, -8.281], [2.005, 3.31, -8.228], [5.711, 1.14, -7.489], [3.917, 4.511, -7.457], [-0.034, 4.436, -7.434], [1.928, 1.09, -7.424], [1.923, 1.11, -5.104], [0.0, 4.442, -5.104], [5.77, 1.11, -5.104], [3.846, 4.442, -5.104], [3.846, 2.221, -4.318], [1.923, 5.552, -4.318], [0.0, 2.221, -4.318], [-1.923, 5.552, -4.318], [3.846, 2.221, -1.963], [1.923, 5.552, -1.963], [0.0, 2.221, -1.963], [-1.923, 5.552, -1.963], [-1.923, 3.331, -1.178], [-3.846, 6.662, -1.178], [1.923, 3.331, -1.178], [0.0, 6.662, -1.178], [-1.923, 3.331, 1.178], [-3.846, 6.662, 1.178], [1.923, 3.331, 1.178], [0.0, 6.662, 1.178], [0.0, 4.442, 1.963], [1.923, 1.11, 1.963], [3.846, 4.442, 1.963], [5.77, 1.11, 1.963], [0.0, 4.442, 4.318], [1.923, 1.11, 4.318], [3.846, 4.442, 4.318], [5.77, 1.11, 4.318], [1.923, 5.552, 5.104], [3.846, 2.221, 5.104], [-1.923, 5.552, 5.104], [0.0, 2.221, 5.104], [3.94, 2.189, 7.402], [-2.087, 5.53, 7.448], [-0.052, 2.26, 7.499], [1.878, 5.493, 7.495], [-0.116, 6.613, 8.054], [2.031, 3.249, 8.26], [7.564, 0.029, 8.401], [5.674, 3.412, 8.518], [0.208, 2.316, 10.252], [3.968, 0.339, 10.306], [3.119, 2.749, 10.498], [2.522, 6.554, 10.583], [-2.941, 6.073, 10.612], [5.158, 3.763, 10.763], [5.608, 1.666, 11.562], [3.161, 4.804, 11.942], [2.302, 0.821, 11.998], [1.632, 3.039, 12.351], [-0.755, 3.437, 12.63], [-2.225, 5.268, 12.718], [0.626, 5.792, 12.676], [-0.145, 0.665, 13.289], [4.101, 2.716, 13.477], [2.465, 0.697, 14.271], [2.859, 4.968, 14.27], [-1.346, 2.608, 14.718], [1.254, 3.018, 15.125], [-2.251, 5.076, 15.251], [5.141, 0.452, 15.421], [0.104, 5.032, 16.532], [0.104, 0.62, 16.003], [3.93, 2.811, 16.104], [-1.204, 2.764, 17.196], [2.771, 5.027, 17.072], [2.582, 0.689, 17.091], [5.193, 0.537, 18.024], [1.402, 2.865, 17.984], [-2.438, 5.052, 18.054], [0.092, 5.016, 19.004], [0.126, 0.59, 18.944], [3.917, 2.826, 18.94], [-1.206, 2.8, 19.777], [2.673, 5.03, 19.862], [2.633, 0.567, 19.948], [5.221, 0.586, 20.662], [1.461, 2.768, 20.797], [-2.547, 5.068, 20.81], [0.108, 5.05, 21.651], [0.145, 0.586, 21.79], [3.912, 2.822, 21.82]]}}, {"contact_face": "(100)", "contact_strains_percent": [5.9, 1.9], "area_angstrom2": 64.1, "formula": "Ni30Sc27Si80", "electron_barrier_eV": 0.11, "hole_barrier_eV": 1.01, "interface_energy_J_per_m2": -0.67, "k_mesh": [4, 4, 1], "largest_force_eV_per_angstrom": 0.093, "relaxation_settled": true, "thickest_mixed_layer_angstrom": 2.9, "contact_atoms": 57, "contact_atoms_over_3.6_angstrom_from_the_semiconductors": 28, "structure_from_the_learned_potential": {"lattice_angstrom": [[0.0, 6.662, 0.0], [-9.616, -3.331, 0.0], [-2.557, 0.106, 37.838]], "species": ["Ni", "Ni", "Ni", "Ni", "Ni", "Ni", "Sc", "Sc", "Sc", "Sc", "Sc", "Sc", "Si", "Si", "Ni", "Si", "Si", "Ni", "Si", "Ni", "Ni", "Ni", "Ni", "Si", "Si", "Si", "Si", "Sc", "Si", "Sc", "Si", "Si", "Si", "Si", "Si", "Si", "Si", "Si", "Si", "Si", "Si", "Si", "Si", "Si", "Si", "Si", "Si", "Si", "Si", "Si", "Si", "Si", "Si", "Si", "Si", "Si", "Si", "Si", "Si", "Si", "Si", "Si", "Si", "Si", "Si", "Si", "Si", "Si", "Si", "Si", "Si", "Si", "Si", "Si", "Si", "Si", "Si", "Si", "Si", "Si", "Si", "Si", "Si", "Si", "Si", "Si", "Si", "Si", "Si", "Si", "Sc", "Si", "Si", "Si", "Si", "Si", "Ni", "Ni", "Ni", "Ni", "Ni", "Si", "Si", "Si", "Si", "Si", "Ni", "Sc", "Sc", "Sc", "Sc", "Sc", "Sc", "Ni", "Ni", "Ni", "Ni", "Ni", "Ni", "Sc", "Sc", "Sc", "Sc", "Sc", "Sc", "Ni", "Ni", "Ni", "Ni", "Ni", "Ni", "Sc", "Sc", "Sc", "Sc", "Sc", "Sc"], "cartesian_positions_angstrom": [[-5.918, 3.82, -16.288], [-5.99, 0.253, -16.205], [-9.708, 0.39, -16.121], [-0.114, 0.331, -16.058], [-3.044, 3.667, -15.886], [-3.035, 0.408, -15.61], [-4.977, 2.082, -14.528], [-1.254, 2.053, -14.398], [-7.737, -2.662, -14.375], [-1.318, 5.322, -14.318], [-7.827, 0.471, -14.297], [-4.696, -1.36, -14.37], [-3.228, 0.522, -13.122], [-3.124, 3.456, -12.668], [-9.459, -3.198, -12.534], [-7.351, 2.249, -12.379], [-6.5, -1.231, -12.317], [-5.467, 3.454, -12.279], [-9.087, -0.978, -12.196], [-5.42, 0.699, -12.071], [-2.214, 5.552, -11.794], [-1.714, 1.521, -11.673], [-9.264, 1.237, -11.612], [-1.545, 3.593, -10.703], [-7.394, 0.366, -10.652], [-3.523, 0.754, -10.565], [-0.653, 6.386, -10.475], [-4.337, 4.811, -10.391], [-5.502, 2.246, -10.407], [-7.677, -2.623, -10.251], [-1.897, 3.372, -8.348], [-7.651, -0.005, -8.308], [-3.814, 0.065, -8.265], [-5.733, 3.296, -8.24], [-0.066, 6.623, -8.209], [-3.801, 4.479, -7.479], [-7.701, -2.234, -7.482], [-9.601, 1.074, -7.458], [-1.918, 1.176, -7.452], [-5.747, 1.078, -7.432], [-7.693, -2.221, -5.104], [-3.846, 4.442, -5.104], [-5.77, 1.11, -5.104], [0.0, 4.442, -5.104], [-1.923, 1.11, -5.104], [-5.77, -1.11, -4.318], [-1.923, 5.552, -4.318], [-3.846, 2.221, -4.318], [-7.693, 2.221, -4.318], [0.0, 2.221, -4.318], [-5.77, -1.11, -1.963], [-1.923, 5.552, -1.963], [-3.846, 2.221, -1.963], [-7.693, 2.221, -1.963], [0.0, 2.221, -1.963], [-3.846, 0.0, -1.178], [0.0, 6.662, -1.178], [-1.923, 3.331, -1.178], [-5.77, 3.331, -1.178], [-7.693, 0.0, -1.178], [-3.846, 0.0, 1.178], [0.0, 6.662, 1.178], [-1.923, 3.331, 1.178], [-5.77, 3.331, 1.178], [-7.693, 0.0, 1.178], [-1.923, 1.11, 1.963], [-7.693, -2.221, 1.963], [0.0, 4.442, 1.963], [-3.846, 4.442, 1.963], [-5.77, 1.11, 1.963], [-1.923, 1.11, 4.318], [-7.693, -2.221, 4.318], [0.0, 4.442, 4.318], [-3.846, 4.442, 4.318], [-5.77, 1.11, 4.318], [0.0, 2.221, 5.104], [-5.77, -1.11, 5.104], [-7.693, 2.221, 5.104], [-1.923, 5.552, 5.104], [-3.846, 2.221, 5.104], [-9.607, -1.055, 7.45], [-3.924, 2.18, 7.453], [-1.932, 5.584, 7.464], [-5.713, -1.153, 7.463], [-7.696, 2.235, 7.471], [-2.022, 3.302, 8.176], [-9.621, -3.22, 8.267], [-7.589, -0.037, 8.264], [-3.842, -0.008, 8.31], [-5.797, 3.32, 8.31], [-9.618, 1.126, 9.45], [-2.019, 3.194, 10.588], [-3.821, -0.045, 10.677], [-5.86, 3.293, 10.67], [-0.064, 0.099, 10.756], [-7.622, -0.052, 10.759], [-3.85, 2.129, 11.45], [-0.07, 2.267, 11.495], [-1.861, 5.508, 11.524], [-7.75, 2.173, 11.566], [-5.808, -1.125, 11.639], [-3.896, 4.379, 11.741], [-7.794, -2.237, 12.056], [-5.731, 1.144, 12.13], [-1.986, 1.027, 12.265], [-9.559, 1.008, 12.351], [-2.142, 3.471, 12.957], [-7.283, -0.154, 13.929], [-4.1, -1.226, 14.234], [-3.937, 2.109, 14.297], [-7.154, 3.016, 14.268], [-0.924, 5.582, 14.454], [-0.542, 2.147, 14.447], [-2.35, 3.765, 15.75], [-2.383, 0.525, 15.927], [-8.925, 0.654, 15.916], [-5.407, 0.477, 15.839], [-5.303, 3.79, 15.901], [-9.01, -2.997, 16.054], [-7.146, 2.071, 17.188], [-0.8, 5.45, 17.555], [-3.898, -1.173, 17.323], [-7.188, -1.261, 17.015], [-0.765, 2.158, 17.484], [-3.898, 2.148, 17.366], [-5.59, 0.452, 18.652], [-8.746, 0.466, 18.85], [-2.414, 3.799, 18.99], [-5.566, 3.816, 18.693], [-8.755, -2.848, 18.85], [-2.383, 0.467, 18.996], [-7.124, 2.13, 20.244], [-0.75, 5.507, 20.638], [-4.078, -1.186, 20.378], [-7.082, -1.164, 20.18], [-0.809, 2.172, 20.554], [-4.087, 2.105, 20.368]]}, "structure_relaxed_in_r2scan": {"lattice_angstrom": [[0.0, 6.662, 0.0], [-9.616, -3.331, 0.0], [-2.536, 0.084, 37.797]], "species": ["Ni", "Ni", "Ni", "Ni", "Ni", "Ni", "Sc", "Sc", "Sc", "Sc", "Sc", "Sc", "Si", "Si", "Ni", "Si", "Si", "Ni", "Si", "Ni", "Ni", "Ni", "Ni", "Si", "Si", "Si", "Si", "Sc", "Si", "Sc", "Si", "Si", "Si", "Si", "Si", "Si", "Si", "Si", "Si", "Si", "Si", "Si", "Si", "Si", "Si", "Si", "Si", "Si", "Si", "Si", "Si", "Si", "Si", "Si", "Si", "Si", "Si", "Si", "Si", "Si", "Si", "Si", "Si", "Si", "Si", "Si", "Si", "Si", "Si", "Si", "Si", "Si", "Si", "Si", "Si", "Si", "Si", "Si", "Si", "Si", "Si", "Si", "Si", "Si", "Si", "Si", "Si", "Si", "Si", "Si", "Sc", "Si", "Si", "Si", "Si", "Si", "Ni", "Ni", "Ni", "Ni", "Ni", "Si", "Si", "Si", "Si", "Si", "Ni", "Sc", "Sc", "Sc", "Sc", "Sc", "Sc", "Ni", "Ni", "Ni", "Ni", "Ni", "Ni", "Sc", "Sc", "Sc", "Sc", "Sc", "Sc", "Ni", "Ni", "Ni", "Ni", "Ni", "Ni", "Sc", "Sc", "Sc", "Sc", "Sc", "Sc"], "cartesian_positions_angstrom": [[-5.924, 3.879, -16.298], [-6.003, 0.213, -16.209], [-9.722, 0.414, -16.156], [-0.158, 0.387, -16.114], [-3.061, 3.691, -15.932], [-2.994, 0.429, -15.591], [-5.028, 2.064, -14.515], [-1.24, 2.093, -14.396], [-7.763, -2.643, -14.416], [-1.254, 5.389, -14.306], [-7.804, 0.443, -14.349], [-4.676, -1.375, -14.383], [-3.222, 0.521, -13.159], [-3.133, 3.465, -12.648], [-9.403, -3.17, -12.452], [-7.353, 2.263, -12.482], [-6.505, -1.243, -12.303], [-5.456, 3.466, -12.296], [-9.033, -0.973, -12.267], [-5.393, 0.673, -12.086], [-2.242, 5.561, -11.789], [-1.731, 1.482, -11.657], [-9.235, 1.212, -11.625], [-1.53, 3.588, -10.721], [-7.34, 0.437, -10.688], [-3.566, 0.755, -10.561], [-0.66, 6.318, -10.464], [-4.341, 4.798, -10.371], [-5.495, 2.251, -10.446], [-7.688, -2.678, -10.289], [-1.902, 3.365, -8.362], [-7.64, 0.002, -8.338], [-3.822, 0.077, -8.266], [-5.742, 3.303, -8.278], [-0.071, 6.608, -8.202], [-3.801, 4.466, -7.471], [-7.694, -2.224, -7.469], [-9.594, 1.058, -7.46], [-1.922, 1.166, -7.451], [-5.757, 1.091, -7.427], [-7.693, -2.221, -5.104], [-3.846, 4.442, -5.104], [-5.77, 1.11, -5.104], [0.0, 4.442, -5.104], [-1.923, 1.11, -5.104], [-5.77, -1.11, -4.318], [-1.923, 5.552, -4.318], [-3.846, 2.221, -4.318], [-7.693, 2.221, -4.318], [0.0, 2.221, -4.318], [-5.77, -1.11, -1.963], [-1.923, 5.552, -1.963], [-3.846, 2.221, -1.963], [-7.693, 2.221, -1.963], [0.0, 2.221, -1.963], [-3.846, 0.0, -1.178], [0.0, 6.662, -1.178], [-1.923, 3.331, -1.178], [-5.77, 3.331, -1.178], [-7.693, 0.0, -1.178], [-3.846, 0.0, 1.178], [0.0, 6.662, 1.178], [-1.923, 3.331, 1.178], [-5.77, 3.331, 1.178], [-7.693, 0.0, 1.178], [-1.923, 1.11, 1.963], [-7.693, -2.221, 1.963], [0.0, 4.442, 1.963], [-3.846, 4.442, 1.963], [-5.77, 1.11, 1.963], [-1.923, 1.11, 4.318], [-7.693, -2.221, 4.318], [0.0, 4.442, 4.318], [-3.846, 4.442, 4.318], [-5.77, 1.11, 4.318], [0.0, 2.221, 5.104], [-5.77, -1.11, 5.104], [-7.693, 2.221, 5.104], [-1.923, 5.552, 5.104], [-3.846, 2.221, 5.104], [-9.597, -1.045, 7.445], [-3.928, 2.172, 7.459], [-1.926, 5.591, 7.462], [-5.697, -1.165, 7.469], [-7.685, 2.24, 7.469], [-2.023, 3.302, 8.191], [-9.612, -3.208, 8.291], [-7.571, -0.04, 8.284], [-3.834, -0.012, 8.341], [-5.79, 3.311, 8.352], [-9.612, 1.126, 9.444], [-2.003, 3.19, 10.605], [-3.843, -0.041, 10.71], [-5.864, 3.288, 10.725], [-0.05, 0.085, 10.808], [-7.618, -0.039, 10.792], [-3.844, 2.141, 11.436], [-0.061, 2.262, 11.482], [-1.871, 5.488, 11.49], [-7.746, 2.168, 11.598], [-5.806, -1.128, 11.641], [-3.9, 4.375, 11.73], [-7.799, -2.232, 12.103], [-5.714, 1.139, 12.146], [-1.999, 1.01, 12.207], [-9.587, 1.009, 12.272], [-2.145, 3.456, 12.939], [-7.352, -0.116, 13.881], [-4.14, -1.197, 14.194], [-3.912, 2.093, 14.275], [-7.13, 3.047, 14.284], [-0.926, 5.55, 14.412], [-0.537, 2.125, 14.431], [-2.35, 3.751, 15.757], [-2.361, 0.53, 15.909], [-8.933, 0.695, 15.902], [-5.452, 0.476, 15.808], [-5.257, 3.799, 15.906], [-9.051, -3.039, 16.041], [-7.154, 2.1, 17.187], [-0.806, 5.44, 17.527], [-3.917, -1.17, 17.283], [-7.216, -1.255, 16.97], [-0.754, 2.163, 17.437], [-3.909, 2.13, 17.335], [-5.608, 0.448, 18.625], [-8.718, 0.465, 18.808], [-2.432, 3.796, 18.923], [-5.554, 3.832, 18.688], [-8.758, -2.845, 18.816], [-2.393, 0.475, 18.934], [-7.153, 2.13, 20.248], [-0.741, 5.503, 20.605], [-4.064, -1.174, 20.354], [-7.083, -1.169, 20.161], [-0.813, 2.173, 20.486], [-4.093, 2.125, 20.332]]}}], "notes_on_the_results": {"notes": ["at electron barriers under 0.11 eV the Fermi level is inside r²SCAN's own conduction band, whose electrons may hold the barrier up", "in all of its cells the two crystals have mixed, so the interface isn't abrupt: the barrier there is that of the mixed layer found, and not of the contact's own crystal and face, and the interface energy includes the heat of that reaction, as far as this thin cell and short search let it go", "the search could add or remove atoms at the chemical potentials given, as if from a reservoir, and the interface energy includes what that gained; had the two crystals been their only source, with pure elements left over, the same cells would give −0.47 J/m², or less if those elements reacted in turn"]}, "run_times": ["structure search with the learned potential PET-MAD, 2 runs (111 to 137 atoms): 330 to 515 s each on 16 vCPUs (Intel Xeon).", "r²SCAN relaxation in our DFT code, 2 runs (111 to 137 atoms): 113 to 140 s each on 16 vCPUs (AMD EPYC, Intel Xeon).", "r²SCAN single point in our DFT code (111 atoms): 413 s on 16 vCPUs (AMD EPYC).", "r²SCAN single point in our DFT code (137 atoms): 171 s on 16 vCPUs (AMD EPYC)."]}